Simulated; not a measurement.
{"material": "A free film of tetragonal (P4₂/nmc) ZrO2 with (110) faces, 6 layers of cations thick, at its crystal's own lattice, with 1 × (O replaced by 2 F) on each face of the cell", "series": ["A free film of tetragonal (P4₂/nmc) ZrO2 with (110) faces, 6 layers of cations thick, at its crystal's own lattice, with both faces ended alike. What changes is the ending.", "A free film of a compound in the phase tetragonal (P4₂/nmc) with (110) faces, 6 layers of cations thick, at its crystal's own lattice, with 1 × (O replaced by 2 F) on each face of the cell. What changes is the compound.", "A free film of ZrO2 with faces that come from the fluorite cube's {100}, 6 layers of cations thick, at its crystal's own lattice, with 1 × (O replaced by 2 F) on each face of the cell. What changes is the phase and its face.", "A free film of tetragonal (P4₂/nmc) ZrO2 with (110) faces, 6 layers of cations thick, at its crystal's own lattice, with n × (O replaced by 2 F) on each face of the cell. What changes is the number n."], "method": "Plane-wave PAW DFT in VASP 6.6.1, with static nuclei and a 600 eV cutoff, on a neutral periodic film of Zr12O22F4 with 14 Å of vacuum and a dipole correction. It was cut from the crystal's r²SCAN+rVV10 structure (indexed on a cell of 3.595, 3.595 and 5.204 Å at 90.0°, 90.0° and 90.0°), with a face of 5.084 × 5.204 Å at 90.0°. Energies are on a 2×2 k-mesh that is shifted off Γ. Levels are on a 2×2 one with Γ, which can miss a band's edge, and so are HSE06's energies, as differences from r²SCAN+rVV10's. One-shot HSE06 is HSE06's energy and levels on r²SCAN+rVV10's orbitals, without self-consistency. There is no vibrational energy, substrate or electrode. The learned potential PET-MAD, with an electrostatic term of ours, relaxed 429 arrangements of a face on 1 cut of the crystal, with the inside held, and then 45 whole films. It also relaxed 5 starts made from the forms that like films take at another thickness or strain, in a smaller cell or in a like compound. With steps from PET-MAD, r²SCAN+rVV10 relaxed 6 structures, and this is the lowest that keeps the phase. The others ended +0.13, +0.16, -1.42, -1.93 and -2.02 eV from it. No larger cell was searched, and no other phase unless this film or a like one fell into it. Every atom was free, with no symmetry. The other functionals' values are single points on that structure and on its crystal's. By our own marks, a film keeps its phase if at most a twentieth of its middle layers' bonds break, as few are new, and as vectors they lie within 0.3 Å of the crystal's on average, and keep 40% of the differences between their lengths. A bond that moves by over 1.2 Å counts as broken.", "known_errors": ["We have no measured energy for this sort of ending.", "The crystals' ionisation energies in HSE06, one-shot or self-consistent, against 9 from photoemission on oxides and GaN: 7% off on average (our mark is 10%), and 3 are too large in size; the changes between them are 71% off (mark 50%), and 24 of 27 go the right way. This missed our marks.", "A search with twice the effort, from another seed, found a lower form, by over 0.02 J/m², in 3 of 34 films with an ending or moved ions that keep their phase. The largest gain was 0.09 J/m², or 8% of their mean surface energy.", "The records give the forms so found, but a film with no such start may have missed as much.", "In PBEsol, Quantum ESPRESSO's energies for each area differ from VASP's by 1.1% on average, in 82 of our bare films.", "On average over the 319 of our bare ZrO2 films that had both, one-shot HSE06 differs from self-consistent HSE06 by 0.2% in the energy for each area, +0.05 eV (+0.6%) in the ionisation energy and +0.12 eV (+2.4%) in the gap."], "doubts": ["Some of these results are doubtful; see the notes after them."], "thickness_at_the_crystal's_density_nm": 1.53, "r²SCAN+rVV10_phase": "Of the 48 bonds that its middle has as cut, it has broken 0, and it has made 0 new. As vectors they lie 0.11 Å from the crystal's, and have 91% of the differences between their lengths. The coordination there is 6.6. So it keeps its phase. It is only metastable, as another film that was found lies 2.02 eV a cell (168 meV per cation) lower in r²SCAN+rVV10, at the same lattice. Of the 48 bonds that that one's middle has as cut, it has broken 8, and it has made 0 new. As vectors they lie 0.81 Å from the crystal's, and have 23% of the differences between their lengths. The coordination there is 6.7. So it has left its phase, as it was cut. Of the compound's crystals that we calculated, each turned and strained to fit, the nearest to its middle is monoclinic (P2₁/c), with the atoms a root-mean-square 0.05 Å off, and the next is non-polar orthorhombic (Pbcn), at 0.37 Å.", "energies": {"about": "The film's energy over that of its crystal and the gases, for the area of its two faces, so it's their mean. The cell takes up 4 HF and gives off 2 H2O, as free molecules at 0 K.", "surface_energy_J_per_m2": {"r²SCAN+rVV10": 0.478, "r²SCAN": 0.272, "PBEsol": 0.333, "LDA": 0.417, "one-shot HSE06": 0.273, "HSE06": 0.269, "spread_as_percent_of_the_main_value": 44}, "the_compound's_usual_phase": "monoclinic (P2₁/c)", "the_film's_energy_over_that_phase's_crystal_and_the_gases_meV_per_cation": {"r²SCAN+rVV10": 192.5, "r²SCAN": 154.7, "PBEsol": 170.2, "LDA": 169.4, "one-shot HSE06": 171.7, "HSE06": 169.3}, "its_own_crystal's_part_of_that_meV_per_cation": {"r²SCAN+rVV10": 60.9, "r²SCAN": 79.8, "PBEsol": 78.7, "LDA": 54.7, "one-shot HSE06": 96.6, "HSE06": 95.3}, "coverage": "3.78 × (O replaced by 2 F) per nm²", "energy_of_the_change_from_the_bare_film_eV": {"for": "each (O replaced by 2 F)", "r²SCAN+rVV10": -2.739, "r²SCAN": -2.645, "PBEsol": -2.464, "LDA": -2.866, "one-shot HSE06": -2.497, "HSE06": -2.503, "methods_agree_on_the_sign": "yes"}}, "r²SCAN+rVV10_stress": {"about": "The film's stress beyond its crystal's, as the mean of its two faces. It's positive where a face would shrink, and x is along the cell's first axis.", "surface_stress_N_per_m": {"xx": 0.63, "yy": 2.4, "xy": 0.11}}, "levels_eV": {"the_top's_vacuum_over_the_bottom's": {"r²SCAN+rVV10": -0.05, "r²SCAN": -0.05, "PBEsol": -0.04, "LDA": -0.04, "HSE06": -0.06}, "about_the_edges": "Against the vacuum beside each face. The film's own edges are its last filled and first empty levels, wherever in the film they lie. The crystal's edges are those of the bulk, placed by the mean potential at the middle layers' cations, so they leave out surface states and confinement.", "the_film's_own_edges": {"r²SCAN+rVV10": {"top": {"ionisation_energy": 8.21, "electron_affinity": 3.83}, "bottom": {"ionisation_energy": 8.26, "electron_affinity": 3.89}, "gap": 4.38}, "one-shot HSE06": {"top": {"ionisation_energy": 8.94, "electron_affinity": 3.33}, "bottom": {"ionisation_energy": 8.99, "electron_affinity": 3.38}, "gap": 5.61}, "HSE06": {"top": {"ionisation_energy": 8.98, "electron_affinity": 3.47}, "bottom": {"ionisation_energy": 9.04, "electron_affinity": 3.53}, "gap": 5.51}}, "the_crystal's_edges": {"r²SCAN+rVV10": {"top": {"ionisation_energy": 8.48, "electron_affinity": 3.9}, "bottom": {"ionisation_energy": 8.53, "electron_affinity": 3.96}, "gap": 4.58}, "one-shot HSE06": {"top": {"ionisation_energy": 9.2, "electron_affinity": 3.41}, "bottom": {"ionisation_energy": 9.25, "electron_affinity": 3.46}, "gap": 5.79}, "HSE06": {"top": {"ionisation_energy": 9.26, "electron_affinity": 3.57}, "bottom": {"ionisation_energy": 9.32, "electron_affinity": 3.62}, "gap": 5.7}}, "change_in_the_crystal's_ionisation_energy_from_the_bare_film_as_the_faces'_mean": {"r²SCAN+rVV10": 0.42, "one-shot HSE06": 0.41, "HSE06": 0.45, "methods_agree_on_the_sign": "yes"}}, "r²SCAN+rVV10_structure": {"about": "Coordinations are Hoppe's effective ones, with their weighted bond lengths. An anion's charge is Bader's, with its hydrogens'. A face's anions are those down to 1.2 Å under its outer layer of cations.", "space_group_within_0.05_A": "P1", "its_cut_leaves_two_like_faces": true, "the_crystal": {"coordination": 6.7, "bond_A": 2.156, "bader_charge_e": 2.69, "anions": ["8 O on 4 cations at 2.23 Å, -1.34 e"]}, "layers_of_cations_from_the_top": {"coordination": [6.1, 6.9, 6.6, 6.6, 6.8, 6.1], "bond_A": [2.108, 2.174, 2.155, 2.154, 2.169, 2.103], "bader_charge_e": [2.69, 2.69, 2.68, 2.68, 2.68, 2.69]}, "spacings_between_them_A": [2.604, 2.54, 2.552, 2.542, 2.596], "their_changes_from_the_crystal's_percent": [2.4, -0.1, 0.4, 0.0, 2.1], "each_face's_anions_and_any_foreign_ones_inside": {"top": ["2 F on 2 cations at 2.15 Å, -0.76 e", "1 O on 2 cations at 1.97 Å, -1.18 e", "1 O on 3 cations at 2.18 Å, -1.37 e"], "bottom": ["2 F on 2 cations at 2.15 Å, -0.76 e", "1 O on 2 cations at 1.96 Å, -1.18 e", "1 O on 3 cations at 2.16 Å, -1.36 e"]}, "cell_A": [[5.084, 0.0, 0.0], [0.0, 5.204, 0.0], [0.0, 0.0, 29.2]], "fractional_positions": {"F": "0.7791 0.7306 0.7609; 0.2719 0.7946 0.7482; 0.7750 0.3518 0.2486; 0.8268 0.8754 0.2391", "O": "0.7179 0.2305 0.7550; 0.1931 0.3230 0.6923; 0.7078 0.7292 0.6762; 0.7156 0.2334 0.6687; 0.1838 0.8289 0.6629; 0.2287 0.2205 0.5922; 0.7509 0.7961 0.5880; 0.7419 0.3026 0.5842; 0.2452 0.7068 0.5827; 0.7457 0.2058 0.5001; 0.7481 0.7154 0.4991; 0.2482 0.3099 0.4990; 0.2456 0.8221 0.4986; 0.7537 0.3104 0.4163; 0.2530 0.7134 0.4139; 0.7445 0.8025 0.4104; 0.2694 0.2237 0.4058; 0.7632 0.2352 0.3334; 0.2779 0.8241 0.3299; 0.7711 0.7431 0.3217; 0.2960 0.3312 0.3073; 0.3181 0.8021 0.2435", "Zr": "0.5221 0.4870 0.7219; 0.9444 0.9997 0.7163; 0.9921 0.5119 0.6319; 0.4872 0.9934 0.6280; 0.9956 0.0122 0.5441; 0.5044 0.5088 0.5417; 0.0030 0.5186 0.4565; 0.4979 0.0155 0.4545; 0.9971 0.0095 0.3709; 0.5149 0.5131 0.3660; 0.5437 0.0248 0.2824; 0.0581 0.6025 0.2767"}}, "notes_on_the_results": {"doubts": ["Any faces with which it leaves its phase are passed over, so its faces needn't be those that it has at other thicknesses.", "The bare film that its change counts from is only metastable, 0.54 J/m² over one that has left the phase, in r²SCAN+rVV10.", "No barrier towards the lower film was calculated, so this one may only rest on a shoulder on the way there."]}, "run_times": ["a crystal's r²SCAN+rVV10 relaxation in VASP, with steps from PET-MAD, 10 runs (12 to 24 atoms): 274 to 1,537 s each on 16 vCPUs (AMD EPYC, Intel Xeon).", "a search of the faces with the learned potential PET-MAD, 5 runs (36 to 38 atoms): 116 to 454 s each on 16 vCPUs (AMD EPYC, Intel Xeon).", "a film's r²SCAN+rVV10 relaxation in VASP, with steps from PET-MAD, 9 runs (36 to 38 atoms): 524 to 1,263 s each on 16 vCPUs (AMD EPYC, Intel Xeon).", "relaxations with the learned potential PET-MAD, 7 runs (36 to 38 atoms): 32 to 82 s each on 8 vCPUs (AMD EPYC, Intel Xeon).", "a film's single points in VASP, in r²SCAN+rVV10, r²SCAN, PBEsol and the LDA, with Bader's charges by critic2, 2 runs (36 to 38 atoms): 521 to 605 s each on 16 vCPUs (AMD EPYC, Intel Xeon).", "a film's one-shot HSE06 single point in VASP, after one in r²SCAN+rVV10, 2 runs (36 to 38 atoms): 319 to 476 s each on 16 vCPUs (AMD EPYC, Intel Xeon).", "a film's HSE06 single point in VASP, after one in r²SCAN+rVV10, 2 runs (36 to 38 atoms): 2,485 to 2,732 s each on 32 vCPUs (AMD EPYC).", "a crystal's single points in VASP, in r²SCAN+rVV10, r²SCAN, PBEsol and the LDA, with Bader's charges by critic2 (12 atoms): 221 s on 8 vCPUs (AMD EPYC).", "a crystal's one-shot HSE06 single point in VASP, after one in r²SCAN+rVV10, 3 runs (12 atoms): 158 to 197 s each on 8 vCPUs (AMD EPYC).", "a crystal's HSE06 single point in VASP, after one in r²SCAN+rVV10 (12 atoms): 736 s on 16 vCPUs (AMD EPYC).", "a crystal's single points in VASP, in r²SCAN+rVV10, r²SCAN, PBEsol and the LDA, with Bader's charges by critic2, 2 runs (12 atoms): 155 to 179 s each on 16 vCPUs (AMD EPYC).", "a crystal's HSE06 single point in VASP, after one in r²SCAN+rVV10, 2 runs (12 atoms): 952 to 1,148 s each on 32 vCPUs (AMD EPYC).", "a molecule's r²SCAN+rVV10 relaxation in VASP, and its single points in the other functionals, 2 runs (2 to 3 atoms): 457 to 496 s each on 16 vCPUs (AMD EPYC).", "a crystal's r²SCAN+rVV10 relaxation in VASP, with steps from PET-MAD, 2 runs (12 atoms): 330 to 446 s each on 8 vCPUs (Intel Xeon)."]}